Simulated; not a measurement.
{"material": "amorphous Ta₅₇Ga₃₁Hf₁₂ oxide", "nominal_atomic_percent": {"Ga": 9.9, "Hf": 3.83, "O": 68.05, "Ta": 18.21}, "how_its_cells_were_made": "The learned potential PET-MAD-S 1.6 cooled 6 melts of about 100 atoms (starting temperature 3900 to 4400 K) at 87 to 97 K/ps, with its pressure corrected to DFT's, to 45% of their starting temperature, and then to 300 K in a few ps. VASP, in r²SCAN+rVV10 without spin, then relaxed each glass's atoms and volume at 0 K. Springs kept the hot anions from pairing. So fast a quench leaves more disorder than a real glass has, and the composition may really crystallise or unmix.", "cell": "Number 2 of 6. One cell's values scatter about the glass's.", "atoms_in_the_cell": {"Ga": 10, "Hf": 4, "O": 68, "Ta": 18}, "structure": {"method": "A learned potential's quench, last relaxed in r²SCAN+rVV10 by our DFT code.", "cubic_cell_side_angstrom": 11.034, "positions_angstrom": {"Ga": [[8.68, 2.18, 2.23], [2.79, 9.01, 4.92], [6.07, 9.57, 8.4], [7.33, 7.89, 6.44], [6.49, 5.8, 0.2], [4.66, 7.05, 8.53], [1.45, 1.33, 9.89], [8.6, 3.57, 10.47], [3.08, 9.85, 9.98], [1.15, 8.02, 0.92]], "Hf": [[8.44, 3.75, 5.71], [2.45, 5.93, 3.5], [5.02, 5.73, 4.99], [9.47, 5.86, 1.41]], "O": [[0.74, 2.39, 0.34], [9.21, 6.43, 3.42], [9.86, 2.66, 6.54], [6.8, 1.96, 2.23], [0.86, 9.75, 1.77], [3.52, 10.3, 6.08], [3.39, 2.97, 0.65], [8.79, 8.03, 5.32], [8.4, 2.82, 3.94], [2.36, 1.17, 3.24], [1.99, 4.76, 10.32], [7.47, 4.87, 7.11], [8.76, 9.14, 2.87], [9.05, 3.65, 1.24], [3.35, 9.41, 3.18], [6.52, 7.14, 4.93], [5.95, 4.14, 0.78], [2.96, 0.42, 8.67], [4.62, 1.66, 5.13], [3.27, 7.23, 5.03], [0.08, 7.57, 6.76], [0.73, 6.68, 4.0], [7.43, 6.57, 1.85], [0.69, 0.72, 6.73], [7.11, 3.42, 9.31], [2.82, 6.82, 8.23], [4.89, 5.7, 7.01], [8.33, 1.57, 10.27], [10.88, 0.51, 9.55], [3.38, 4.56, 4.87], [6.31, 4.18, 4.74], [5.15, 2.68, 7.96], [6.02, 8.59, 2.73], [4.64, 2.9, 3.09], [2.26, 4.01, 2.78], [5.5, 1.51, 10.57], [0.9, 4.59, 7.13], [0.29, 5.12, 1.38], [9.8, 5.22, 5.71], [9.55, 10.81, 5.47], [7.13, 2.16, 6.05], [4.51, 6.29, 3.03], [0.97, 9.39, 5.04], [1.33, 2.67, 8.6], [1.06, 2.98, 4.77], [6.92, 0.4, 4.37], [4.4, 8.92, 9.0], [6.99, 9.71, 6.58], [6.43, 7.73, 8.02], [3.68, 9.3, 0.73], [5.48, 5.6, 9.49], [7.09, 10.52, 9.58], [4.52, 0.63, 1.8], [10.04, 3.85, 9.39], [1.64, 8.5, 10.2], [9.28, 9.83, 10.98], [2.49, 7.09, 1.77], [8.21, 0.92, 7.86], [5.26, 7.18, 0.42], [10.39, 7.69, 1.13], [0.09, 6.41, 9.23], [2.74, 2.28, 6.34], [9.66, 9.72, 7.95], [2.34, 0.21, 0.06], [1.38, 9.49, 7.85], [8.28, 5.54, 10.76], [9.65, 0.64, 2.06], [5.55, 0.31, 7.78]], "Ta": [[3.83, 0.8, 7.03], [6.25, 2.23, 4.14], [9.98, 9.91, 1.65], [2.98, 2.68, 4.33], [10.33, 6.84, 5.16], [0.7, 2.69, 6.59], [2.91, 10.88, 1.95], [0.05, 10.06, 6.54], [0.62, 4.55, 9.0], [4.45, 7.93, 1.86], [5.95, 4.4, 8.06], [9.18, 10.93, 9.38], [6.6, 1.48, 9.1], [7.86, 0.27, 6.01], [1.23, 7.69, 8.43], [1.65, 3.84, 0.92], [5.13, 2.53, 1.16], [7.62, 7.7, 3.34]]}}, "density": {"method": "The volume that VASP's r²SCAN+rVV10 gave after the learned potential's quench.", "known_error": "It was 4% from the measured density (root mean square) in 45 oxide glasses and dense films.", "g_per_cm3": 7.11}, "thermal_conductivity": {"method": "Calculated by the harmonic theory of Allen and Feldman, in r²SCAN+rVV10 without spin, by our plane-wave PAW DFT code. That relaxed the cell's atoms again at its volume, to 0.003 eV/Å, and found its force constants by perturbation theory, at 500 eV and Γ. They were interpolated to 4×4×4 wavevectors, with the long-ranged forces of the Born charges. A mode's diffusivity sums its couplings to the others by the heat flux, and we gave that sum's delta function a Gaussian's standard deviation of 1.1 meV, which is four spacings of the lower half of the modes. The modes have Bose–Einstein statistics, and the structure is frozen at every temperature. Anharmonicity, the long free paths of sound waves, any electrons' heat and a film's interfaces are left out.", "known_error": "It usually reads low, and it failed its check on films. For about 55 bulk oxide glasses at room temperature, it gave a median 0.8 of the measured value, and 0.65 to 1.1 for eight in ten. About a quarter of those were measured as diffusivities, which we multiplied by our own heat capacities. For 19 oxide and nitride films the median was 0.8 too, but that range was 0.5 to 1.6, and it predicted the changes between one laboratory's films no better than assuming none. In–Zn and In–Ga–Zn oxides read 0.45 to 0.75, and no oxide of Hf or Zr could be checked. Other temperatures are nearly unchecked, and the cold values can be much lower still, as Si₃N₄'s was at 100 K.", "at_300_k_w_per_m_k": 0.685, "along_x_y_and_z_at_300_k_w_per_m_k": [0.694, 0.692, 0.669], "by_temperature_w_per_m_k": {"100 K": 0.356, "150 K": 0.479, "200 K": 0.569, "250 K": 0.635, "300 K": 0.685, "400 K": 0.75, "500 K": 0.787, "600 K": 0.811}}, "dielectric_response": {"method": "Perturbation theory in r²SCAN+rVV10 by our DFT code, on a shifted 2×2×2 mesh, with the ions' part from the harmonic modes at Γ. One soft mode can dominate that part in a cell.", "known_error": "These weren't themselves checked against measurements. In 356 oxide cells both constants were a median 2% above those of a method in VASP, whose static constant erred by about 25% against measured oxides. That one was 1.6 to 1.8 times too high for five of nine films with much La or Zr, and only 0.4 to 0.6 of the four highest measured constants, those of Nb₂O₅, SrTa₂O₆, LaLuO₃ and a bismuth borate.", "electronic_dielectric_constant": 3.99, "static_dielectric_constant": 15.2, "mean_born_charges_e": {"Ga": 3.36, "Hf": 5.14, "O": -2.33, "Ta": 5.78}}, "run_times": ["r²SCAN+rVV10 relaxation, perturbation theory with a field and Allen–Feldman sums in our DFT code (100 atoms): 639 s on 16 vCPUs (AMD EPYC)."]}